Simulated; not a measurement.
{"stack_from_the_bottom_up": "CoSi(001) | about 10 Å of melt-quenched TaN | CoSi(001)", "subject": "The electrical resistance and the adhesion of a thin melt-quenched film between two conductors, as at the floor of a via in a chip's wiring.", "series": ["Conductors on both sides of about 10 Å of melt-quenched TaN (what changes is the conductor)", "Liners between two crystals of CoSi(001) (what changes is the liner, which is one sheet, a film of about 1 nm, or a few such films)"], "method": {"structure": "Plane-wave PAW r²SCAN in our DFT code, at 0 K, with a smooth cutoff centred on 510 eV and no spin–orbit coupling. The slab has 224 atoms and 77 Å², with vacuum beyond it and a dipole correction. Its crystals share one plane lattice, at which each bulk was relaxed along the normal. Each lead's outer planes keep that bulk's spacing, and the upper ones move as one block. The rest was relaxed with 12 k-points in the plane and 0.2 eV of Gaussian smearing, with spin. The samples were first relaxed without spin.", "search": "The film's atoms were placed at random and heated to 5250 K between frozen leads, at a chosen density, on the learned potential PET-MAD-XS. It was cooled at once or within up to 7 ps (with every mass set to 40 u), and then briefly warmed to 700 K with the leads and its thickness free. Of 45 such quenches, PET-MAD picked the lowest that kept both leads whole and were nowhere much ordered, or else the least ordered. r²SCAN relaxed 3, which can order one further, and its lowest is given. So they're small samples of a very fast quench, chosen against order, and neither the film's lowest form nor a deposited film.", "resistance": "Landauer transmission at zero bias between two semi-infinite perfect crystals, from plane-wave PAW DFT in our DFT code, in r²SCAN, PBEsol and LDA, all on one structure. The junction's potential comes from a slab of 400 atoms, with about 15 Å or more of each crystal, k-points that span 38 Å or more, Fermi–Dirac occupations at 300 K and no search for lower electronic states. Each crystal's potential comes from a bulk run of its own. The plane waves fade out smoothly around 510 eV in r²SCAN, 480 eV in PBEsol and 510 eV in LDA. The conductance per area, G, is averaged over the electrons' energies at 300 K, with the atoms at rest, and is summed over 74 inequivalent k-points in r²SCAN, on a fixed mesh of 12×12. With G₁ and G₂ the perfect crystals' ballistic conductances, the specific resistance is 1/G − (1/G₁ + 1/G₂)/2, a formula that takes the arriving electrons' directions to be randomised. G is both spins' sum, as if they mixed freely in the crystals. 1 fΩ m² is 10⁻¹⁵ Ω m².", "adhesion": "The stack is parted at the weakest rigid cut that was found, which may run through the film, along one of its faces or just inside a lead. The rigid work of separation leaves each half's atoms as they were. The potentials ranked 82 partings, and r²SCAN their best 3. The relaxed work is the same cut's, and is lowered by any energy that the quenched film frees by rearranging, so that cut or another may relax to much less. The whole film is also parted rigidly from each lead, which strips off any of its light atoms that have bonded to that lead, and can leave one with no neighbour. Each half keeps the stack's plane lattice, and for the relaxed work was shaken and relaxed by r²SCAN, with no search for reconstructions. The energies are single points with 24 k-points and 0.15 eV of smearing, extrapolated to none, each with a search for lower electronic states, which tries other magnetic orders in r²SCAN only. PBEsol and RPBE use r²SCAN's structures, scaled evenly to their own mean volume of the two leads."}, "checks_and_errors": {"resistance": "This method missed its lab check. On sharp joins of 27 pairs of elemental metals, the main method differed from the resistances measured in cold, mostly sputtered multilayers by a factor of 1.8 on average, with 16 too high, and several off by over threefold. A magnet counted by a quarter of the sum of its two spins' resistances. Without the 4 pairs that mix most in those samples the mean factor was 1.6. Where two pairs' measurements differ by over 75%, it ordered them rightly 83% of the time. Through a layer of h-BN it was many orders of magnitude under the one measurement, whose transferred sheet may not have been in clean contact. We found no usable measurement for a conducting liner, a residue or a compound's join. As a second code, SIESTA with TBtrans repeated 88 of our smaller junctions in PBEsol, on the same structures and by the same formula. Of those, 53 had a liner or residue, and 81 were drawn at random. It gave no result on 2 more. It hadn't finished 2 more. Our DFT code's whole resistance differed from SIESTA's by a median 1.9%, and by at most 17%.", "adhesion": "Works of adhesion missed our lab check, on 12 similar pairs, nearly all with Cu. Clean cells at 0 K differed from the measurements, most of which were made hot, by 99% of their size on average (10 too high).", "our_tests_of_these_stacks": "In 12 stacks without a quenched film, longer leads with refined k-points moved the resistance by under 4%, but by 9% through graphene, and in eight denser k-points moved the work by under 1%. The other samples show how much the arrangement matters. No wider repeat or slower quench was tried.", "limits": "Each sample is one small periodic patch, whose atoms are at rest. Semilocal functionals can make an oxide or a nitride conduct too well."}, "layers_in_r²SCAN": {"lower CoSi": {"crystal": "B20", "surface_cells": 4, "principal_strains_in_the_plane_percent": [0.0, 0.0], "strain_along_the_normal_percent": 0.0}, "TaN": {"atoms": {"Ta": 32, "N": 32}, "atoms_per_nm2": 83.3, "range_of_their_heights_A": 8.96}, "upper CoSi": {"crystal": "B20", "surface_cells": 4, "principal_strains_in_the_plane_percent": [0.0, 0.0], "strain_along_the_normal_percent": 0.0, "least_angle_between_its_closest_rows_and_those_of_the_crystal_below_deg": 0}}, "resistance": {"by_method": {"r²SCAN": {"specific_resistance_fOhm_m2": 56.1, "conductance_per_fOhm_m2": 0.01403, "perfect_crystal's_ballistic_conductance_per_fOhm_m2": 0.0657, "percent_of_channels_reflected": 78.7, "specific_resistance_by_spin_fOhm_m2": {"up": 81.5, "down": 156}, "change_in_the_resistance_on_every_other_k_point_percent": -2.7}, "PBEsol": {"specific_resistance_fOhm_m2": 56.0, "conductance_per_fOhm_m2": 0.01442, "perfect_crystal's_ballistic_conductance_per_fOhm_m2": 0.0749, "percent_of_channels_reflected": 80.7, "specific_resistance_by_spin_fOhm_m2": {"up": 112, "down": 112}, "program's_estimate_of_the_k_sum's_error_in_the_conductance_percent": 0.9}, "LDA": {"specific_resistance_fOhm_m2": 54.9, "conductance_per_fOhm_m2": 0.01478, "perfect_crystal's_ballistic_conductance_per_fOhm_m2": 0.0781, "percent_of_channels_reflected": 81.1, "specific_resistance_by_spin_fOhm_m2": {"up": 109, "down": 108}, "change_in_the_resistance_on_every_other_k_point_percent": -4.0}}, "range_across_methods_as_percent_of_their_mean": 2.1, "what_it_adds_to_a_via_of_10_by_10_nm_in_r²SCAN_ohm": 561, "spin": "r²SCAN's resistance is with spin, and with moments of up to 0.9 μB at or near the film. Without spin the same structure has 64.1 fΩ m² (14% more), though that slab has about 15 Å of each crystal, k-points that span 57 Å and Fermi–Dirac occupations at 300 K. PBEsol and LDA lost those moments, which may be an artefact of r²SCAN, so the value without spin is the one to compare across methods.", "r²SCAN_without_spin": {"specific_resistance_fOhm_m2": 64.1, "conductance_per_fOhm_m2": 0.0126, "perfect_crystal's_ballistic_conductance_per_fOhm_m2": 0.0657, "percent_of_channels_reflected": 80.8, "program's_estimate_of_the_k_sum's_error_in_the_conductance_percent": 0.9, "doubts": ["In r²SCAN: the program recommends a higher cutoff, though in four stacks with CoSi one that was 1.6 times as high changed PBEsol's resistance by under 0.3%.", "Some of these results are doubtful; see the notes after them."], "notes_on_the_results": {"doubts": ["In r²SCAN: a crystal has few channels. "]}}}, "adhesion": {"the weakest cut": {"rigid_work_of_separation_J_m2": {"r²SCAN": 4.08, "PBEsol": 4.75, "RPBE": 3.58}, "relaxed_work_of_separation_J_m2": {"r²SCAN": 3.52, "PBEsol": 4.11, "RPBE": 2.98}, "where": "The cut leaves the film whole, and tears 8 Co + 8 Si from the upper lead.", "work_functions_of_the_relaxed_faces_in_r²SCAN_eV": {"lower half": 4.61, "upper half": 4.62}}, "lower CoSi | TaN": {"rigid_work_of_parting_the_whole_film_from_that_lead_J_m2": {"r²SCAN": 4.2, "PBEsol": 4.57, "RPBE": 3.64}}, "TaN | upper CoSi": {"rigid_work_of_parting_the_whole_film_from_that_lead_J_m2": {"r²SCAN": 4.51, "PBEsol": 4.85, "RPBE": 3.96}}}, "other_samples": [{"r²SCAN_energy_over_the_given_form_J_m2": 0.369, "r²SCAN_specific_resistance_fOhm_m2": 75.5, "doubts": ["In r²SCAN: the program recommends a higher cutoff, though in four stacks with CoSi one that was 1.6 times as high changed PBEsol's resistance by under 0.3%.", "Some of these results are doubtful; see the notes after them."], "r²SCAN_rigid_work_of_separation_J_m2": 4.05, "r²SCAN_relaxed_work_of_separation_J_m2": 2.8, "notes": ["The film is disordered, apart from any layering.", "The cut parts the whole film cleanly from the upper lead.", "As the halves relaxed, 11 of the film's 64 atoms moved by over 0.5 Å, and the furthest went 1.7 Å."], "notes_on_the_results": {"doubts": ["In r²SCAN: a crystal has few channels. "]}}, {"r²SCAN_energy_over_the_given_form_J_m2": 0.547, "r²SCAN_specific_resistance_fOhm_m2": 143, "doubts": ["In r²SCAN: the program recommends a higher cutoff, though in four stacks with CoSi one that was 1.6 times as high changed PBEsol's resistance by under 0.3%.", "Some of these results are doubtful; see the notes after them."], "r²SCAN_rigid_work_of_separation_J_m2": 4.06, "r²SCAN_relaxed_work_of_separation_J_m2": 3.61, "notes": ["The film is disordered, apart from any layering.", "The cut leaves the film whole, and tears 8 Co + 8 Si from the upper lead.", "As the halves relaxed, none of the film's 64 atoms moved by over 0.5 Å, and the furthest went 0.3 Å."], "notes_on_the_results": {"doubts": ["In r²SCAN: a crystal has few channels. "]}}], "with_copper_for_comparison": {"Cu(111) | about 10 Å of melt-quenched TaN | Cu(111)": {"specific_resistance_fOhm_m2": {"r²SCAN": 3.24, "PBEsol": 3.06, "LAK": 3.36}, "rigid_work_of_separation_J_m2": {"r²SCAN": 2.69, "PBEsol": 2.88, "RPBE": 2.06}, "notes": ["The cut parts the whole film cleanly from the upper lead."]}}, "bonds_and_charges_in_r²SCAN": {"TaN": {"its_atoms": {"Ta": {"atoms": 32, "mean_bader_charge_e": 1.85, "mean_hirshfeld_moment_muB": 0.0}, "N": {"atoms": 32, "mean_bader_charge_e": -1.68, "mean_hirshfeld_moment_muB": 0.0}}, "their_neighbours": {"N-N": {"shortest_A": 2.34}, "N-Si": {"shortest_A": 1.84, "within_2.18_A": {"for_each_atom": 0.0, "mean_A": 1.84}}, "N-Co": {"shortest_A": 1.92, "within_2.41_A": {"for_each_atom": 0.1, "mean_A": 1.93}}, "N-Ta": {"shortest_A": 1.97, "within_2.59_A": {"for_each_atom": 4.5, "mean_A": 2.16}}, "Ta-N": {"shortest_A": 1.97, "within_2.59_A": {"for_each_atom": 4.5, "mean_A": 2.16}}, "Ta-Si": {"shortest_A": 2.59, "within_3.07_A": {"for_each_atom": 0.9, "mean_A": 2.78}}, "Ta-Co": {"shortest_A": 2.41, "within_3.3_A": {"for_each_atom": 1.1, "mean_A": 2.89}}, "Ta-Ta": {"shortest_A": 2.75, "within_3.48_A": {"for_each_atom": 6.9, "mean_A": 3.13}}}, "the_leads'_atoms_that_it_touches_beyond_that_range": {"Co": {"atoms": 16, "mean_bader_charge_e": -0.54, "mean_hirshfeld_moment_muB": 0.14}, "Si": {"atoms": 16, "mean_bader_charge_e": 0.18, "mean_hirshfeld_moment_muB": 0.0}}}, "the leads' deeper relaxed planes": {"lower CoSi": {"Co": {"atoms": 16, "mean_bader_charge_e": -0.52, "mean_hirshfeld_moment_muB": 0.03}, "Si": {"atoms": 16, "mean_bader_charge_e": 0.51, "mean_hirshfeld_moment_muB": 0.0}}, "upper CoSi": {"Co": {"atoms": 16, "mean_bader_charge_e": -0.5, "mean_hirshfeld_moment_muB": 0.05}, "Si": {"atoms": 16, "mean_bader_charge_e": 0.52, "mean_hirshfeld_moment_muB": -0.01}}}, "net_bader_charge_e_per_nm2": {"lower CoSi": -3.4, "TaN": 7.3, "upper CoSi": -3.9}}, "notes": ["The film is disordered, apart from any layering: in its most ordered slice of 16 heavy atoms, the strongest Bragg peak off the normal has 0.77 of a lattice's amplitude, against 0.71 for random places.", "Of its 32 N atoms, the lower lead bonds to 3 and the upper to 1.", "As the halves relaxed, none of the film's 64 atoms moved by over 0.5 Å, and the furthest went 0.4 Å.", "In r²SCAN, PBEsol and LDA: a crystal has few channels. ", "In r²SCAN, PBEsol and LDA: the program recommends a higher cutoff, though in four stacks with CoSi one that was 1.6 times as high changed PBEsol's resistance by under 0.3%.", "In PBEsol and LDA: some or all of the moments that the run started with faded.", "The largest moment between the leads is 0.9 μB in r²SCAN, 0.0 μB in PBEsol and 0.0 μB in LDA.", "r²SCAN found moments of up to 1.1 μB in the stack, 1.1 μB in the lower half, 1.1 μB in the upper half, 1.5 μB in the rigid lower half and 1.2 μB in the rigid upper half, counting the slab's far faces.", "RPBE found moments of up to 0.6 μB in the stack, 0.7 μB in the lower half, 0.7 μB in the upper half, 1.2 μB in the rigid lower half and 0.7 μB in the rigid upper half, counting the slab's far faces.", "PBEsol found moments of up to 0.9 μB in the rigid lower half and 0.2 μB in the rigid upper half, counting the slab's far faces."], "structure": {"about": "The relaxed slab. Its first 32 atoms and its next 32 are perfect crystal, which the lower and the upper lead continue.", "cell_A": [[8.7648, 0.0, 0.0], [0.0, 8.7648, 0.0], [0.0, 0.0, 45.0]], "atoms_A": [["Co", 3.106, 2.191, 9.606], ["Co", 3.106, 6.574, 9.606], ["Co", 7.488, 2.191, 9.606], ["Co", 7.488, 6.574, 9.606], ["Si", 2.238, 0.047, 9.559], ["Si", 2.238, 4.429, 9.559], ["Si", 6.621, 0.047, 9.559], ["Si", 6.621, 4.429, 9.559], ["Si", 0.868, 2.238, 8.738], ["Si", 0.868, 6.621, 8.738], ["Si", 5.25, 2.238, 8.738], ["Si", 5.25, 6.621, 8.738], ["Co", 0.0, 0.0, 8.691], ["Co", 0.0, 4.382, 8.691], ["Co", 4.382, 0.0, 8.691], ["Co", 4.382, 4.382, 8.691], ["Co", 2.191, 0.915, 7.415], ["Co", 2.191, 5.297, 7.415], ["Co", 6.574, 0.915, 7.415], ["Co", 6.574, 5.297, 7.415], ["Si", 3.059, 3.059, 7.368], ["Si", 3.059, 7.441, 7.368], ["Si", 7.441, 3.059, 7.368], ["Si", 7.441, 7.441, 7.368], ["Si", 0.047, 0.868, 6.547], ["Si", 0.047, 5.25, 6.547], ["Si", 4.429, 0.868, 6.547], ["Si", 4.429, 5.25, 6.547], ["Co", 0.915, 3.106, 6.5], ["Co", 0.915, 7.488, 6.5], ["Co", 5.297, 3.106, 6.5], ["Co", 5.297, 7.488, 6.5], ["Co", 6.637, 1.457, 34.766], ["Co", 6.637, 5.839, 34.766], ["Co", 2.254, 1.457, 34.766], ["Co", 2.254, 5.839, 34.766], ["Si", 5.769, 7.983, 34.813], ["Si", 5.769, 3.601, 34.813], ["Si", 1.387, 7.983, 34.813], ["Si", 1.387, 3.601, 34.813], ["Si", 0.016, 1.41, 35.634], ["Si", 0.016, 5.792, 35.634], ["Si", 4.398, 1.41, 35.634], ["Si", 4.398, 5.792, 35.634], ["Co", 7.913, 8.031, 35.681], ["Co", 7.913, 3.648, 35.681], ["Co", 3.531, 8.031, 35.681], ["Co", 3.531, 3.648, 35.681], ["Co", 5.722, 7.116, 36.958], ["Co", 5.722, 2.734, 36.958], ["Co", 1.34, 7.116, 36.958], ["Co", 1.34, 2.734, 36.958], ["Si", 6.59, 0.589, 37.005], ["Si", 6.59, 4.972, 37.005], ["Si", 2.207, 0.589, 37.005], ["Si", 2.207, 4.972, 37.005], ["Si", 7.96, 7.163, 37.825], ["Si", 7.96, 2.781, 37.825], ["Si", 3.578, 7.163, 37.825], ["Si", 3.578, 2.781, 37.825], ["Co", 0.063, 0.542, 37.872], ["Co", 0.063, 4.925, 37.872], ["Co", 4.445, 0.542, 37.872], ["Co", 4.445, 4.925, 37.872], ["Co", 2.241, 0.954, 16.476], ["Co", 2.226, 5.363, 16.236], ["Co", 6.616, 0.958, 16.106], ["Co", 6.574, 5.33, 16.139], ["Si", 3.301, 3.093, 16.551], ["Si", 3.096, 7.522, 16.071], ["Si", 7.545, 3.136, 15.958], ["Si", 7.553, 7.504, 16.121], ["Si", 0.109, 0.882, 15.446], ["Si", 0.087, 5.3, 15.335], ["Si", 4.437, 0.932, 15.339], ["Si", 4.405, 5.199, 15.27], ["Co", 0.994, 3.106, 15.402], ["Co", 0.949, 7.543, 15.24], ["Co", 5.331, 3.122, 15.226], ["Co", 5.314, 7.5, 15.263], ["Co", 3.097, 2.211, 14.072], ["Co", 3.098, 6.584, 13.984], ["Co", 7.507, 2.166, 13.959], ["Co", 7.476, 6.573, 13.994], ["Si", 2.234, 0.098, 13.974], ["Si", 2.238, 4.42, 14.01], ["Si", 6.628, 0.045, 13.938], ["Si", 6.619, 4.44, 13.91], ["Si", 0.898, 2.245, 13.189], ["Si", 0.868, 6.627, 13.128], ["Si", 5.24, 2.23, 13.119], ["Si", 5.249, 6.623, 13.121], ["Co", 0.002, 0.01, 13.079], ["Co", 0.015, 4.38, 13.105], ["Co", 4.362, 0.004, 13.104], ["Co", 4.366, 4.374, 13.078], ["Co", 2.199, 0.929, 11.809], ["Co", 2.191, 5.294, 11.819], ["Co", 6.57, 0.912, 11.794], ["Co", 6.574, 5.301, 11.789], ["Si", 3.052, 3.06, 11.767], ["Si", 3.053, 7.449, 11.755], ["Si", 7.448, 3.063, 11.756], ["Si", 7.443, 7.45, 11.752], ["Si", 0.056, 0.877, 10.949], ["Si", 0.052, 5.25, 10.95], ["Si", 4.428, 0.869, 10.943], ["Si", 4.425, 5.252, 10.941], ["Co", 0.916, 3.11, 10.902], ["Co", 0.913, 7.49, 10.893], ["Co", 5.292, 3.106, 10.892], ["Co", 5.289, 7.49, 10.893], ["Co", 5.61, 7.109, 28.111], ["Co", 5.742, 2.701, 28.216], ["Co", 1.317, 7.031, 28.364], ["Co", 1.349, 2.746, 28.156], ["Si", 6.662, 0.525, 28.064], ["Si", 6.538, 4.967, 28.143], ["Si", 2.255, 0.537, 28.238], ["Si", 2.209, 4.972, 28.12], ["Si", 7.872, 7.147, 28.97], ["Si", 7.956, 2.797, 28.789], ["Si", 3.525, 7.159, 28.976], ["Si", 3.54, 2.698, 28.993], ["Co", 0.089, 0.492, 29.058], ["Co", 0.03, 4.915, 29.101], ["Co", 4.438, 0.517, 29.095], ["Co", 4.447, 4.868, 29.18], ["Co", 6.673, 1.442, 30.292], ["Co", 6.612, 5.859, 30.359], ["Co", 2.232, 1.456, 30.385], ["Co", 2.269, 5.799, 30.399], ["Si", 5.759, 7.989, 30.402], ["Si", 5.804, 3.571, 30.406], ["Si", 1.368, 7.966, 30.465], ["Si", 1.377, 3.591, 30.372], ["Si", 0.002, 1.427, 31.207], ["Si", 0.01, 5.8, 31.234], ["Si", 4.41, 1.408, 31.222], ["Si", 4.385, 5.799, 31.264], ["Co", 7.889, 8.036, 31.281], ["Co", 7.899, 3.661, 31.276], ["Co", 3.516, 8.037, 31.301], ["Co", 3.505, 3.635, 31.284], ["Co", 5.724, 7.114, 32.564], ["Co", 5.725, 2.722, 32.553], ["Co", 1.336, 7.105, 32.581], ["Co", 1.343, 2.725, 32.556], ["Si", 6.591, 0.591, 32.6], ["Si", 6.588, 4.966, 32.613], ["Si", 2.203, 0.588, 32.618], ["Si", 2.2, 4.958, 32.621], ["Si", 7.957, 7.163, 33.426], ["Si", 7.962, 2.778, 33.417], ["Si", 3.58, 7.161, 33.432], ["Si", 3.584, 2.772, 33.428], ["Co", 0.06, 0.547, 33.475], ["Co", 0.056, 4.923, 33.482], ["Co", 4.45, 0.541, 33.475], ["Co", 4.446, 4.919, 33.483], ["Ta", 8.508, 4.037, 23.462], ["Ta", 2.334, 2.648, 22.148], ["Ta", 7.905, 3.195, 20.512], ["Ta", 4.82, 4.284, 21.222], ["N", 2.426, 0.226, 26.433], ["N", 2.01, 7.163, 20.278], ["Ta", 8.449, 4.675, 17.975], ["N", 3.947, 5.419, 19.784], ["Ta", 4.382, 0.888, 23.695], ["Ta", 7.38, 0.385, 23.47], ["Ta", 4.543, 0.868, 26.46], ["N", 0.029, 7.811, 22.372], ["N", 0.824, 3.925, 21.676], ["Ta", 0.386, 6.656, 24.021], ["N", 4.44, 5.308, 25.212], ["Ta", 4.374, 7.334, 20.371], ["Ta", 5.87, 3.069, 17.931], ["N", 8.659, 8.427, 18.733], ["Ta", 2.942, 6.849, 26.103], ["N", 6.015, 1.545, 24.766], ["N", 4.572, 7.972, 25.112], ["Ta", 0.29, 8.323, 26.611], ["Ta", 4.337, 5.806, 17.838], ["N", 5.875, 2.961, 20.007], ["N", 8.172, 5.464, 19.965], ["Ta", 1.601, 7.497, 18.28], ["N", 6.512, 8.03, 20.57], ["Ta", 4.155, 3.917, 26.76], ["N", 0.763, 3.147, 19.063], ["N", 8.691, 0.828, 24.953], ["N", 4.658, 2.381, 22.352], ["N", 6.421, 0.98, 18.033], ["Ta", 1.75, 1.783, 25.209], ["N", 8.078, 6.843, 25.75], ["Ta", 4.616, 0.052, 17.799], ["N", 4.13, 0.605, 19.695], ["Ta", 7.03, 7.005, 18.735], ["N", 3.669, 4.598, 22.873], ["Ta", 8.682, 4.972, 26.442], ["N", 6.296, 5.158, 18.047], ["N", 4.278, 8.365, 22.14], ["N", 3.12, 3.311, 20.376], ["N", 6.719, 4.372, 22.309], ["Ta", 5.633, 1.161, 21.016], ["N", 6.526, 7.211, 23.543], ["Ta", 7.183, 6.32, 21.693], ["Ta", 2.458, 4.547, 24.545], ["N", 1.728, 5.494, 18.081], ["Ta", 5.418, 3.649, 24.086], ["Ta", 2.6, 1.837, 19.12], ["Ta", 7.501, 2.326, 25.927], ["Ta", 8.596, 0.201, 20.677], ["N", 7.615, 1.621, 21.88], ["N", 2.327, 0.959, 23.464], ["Ta", 1.839, 4.869, 19.99], ["N", 1.673, 1.114, 20.931], ["Ta", 4.43, 6.606, 23.339], ["Ta", 8.42, 1.626, 18.013], ["Ta", 2.174, 8.07, 22.148], ["N", 2.383, 6.78, 23.89], ["Ta", 6.075, 6.563, 25.721], ["N", 7.035, 4.395, 25.213], ["N", 3.725, 2.678, 25.152], ["N", 0.634, 3.431, 25.313]]}, "run_times": ["r²SCAN relaxation of a bulk crystal, in our DFT code (8 atoms): 12 s on 8 vCPUs (AMD EPYC).", "r²SCAN relaxation of the bulk crystals on their common plane lattice, in our DFT code (8 atoms): 23 s on 16 vCPUs (AMD EPYC).", "melting and quenching of the film with the learned potentials PET-MAD-XS and PET-MAD (224 atoms): 1,684 s on 16 vCPUs (Intel Xeon).", "r²SCAN relaxation of the stack, in our DFT code, 6 runs (224 atoms): 84 to 317 s each on one H200.", "r²SCAN single point, in our DFT code, 38 runs (64 to 224 atoms): 51 to 1,222 s each on one H200.", "search for the weakest rigid cut with the learned potentials PET-MAD-XS and PET-MAD, 3 runs (224 atoms): 135 to 192 s each on 16 vCPUs (AMD EPYC, Intel Xeon).", "r²SCAN relaxation of one of the parted halves, in our DFT code, 12 runs (64 to 160 atoms): 10 to 117 s each on one H200.", "PBEsol relaxation of a bulk crystal, in our DFT code (8 atoms): 13 s on 16 vCPUs (AMD EPYC).", "PBEsol single point, in our DFT code, 9 runs (64 to 224 atoms): 22 to 105 s each on one H200.", "RPBE relaxation of a bulk crystal, in our DFT code (8 atoms): 17 s on 16 vCPUs (AMD EPYC).", "RPBE single point, in our DFT code, 9 runs (64 to 224 atoms): 15 to 87 s each on one H200.", "r²SCAN transmission in our DFT code, 5 runs (400 atoms): 458 to 3,798 s each on one H100.", "PBEsol transmission in our DFT code, 2 runs (400 atoms): 484 to 2,511 s each on one H100.", "LDA transmission in our DFT code (400 atoms): 2,577 s on one H100."]}